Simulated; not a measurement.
{"formula": "Hf7P4", "space_group": "C2/m", "property": "magnetic ground state among collinear orders", "method": {"name": "r²SCAN", "program": "dft", "known_error": "On metals with no moment on V to Ni or in an f shell in our tests, it told rightly whether a magnet has a net moment or is an antiferromagnet in 4 of 7, gave moments to 7 of 18 that have no magnetic order, and made weak magnets' moments several times too large. Its competing phases and elements may have used one too. Put on one zero, their energies agreed within 0.13 meV per atom in nine of ten, but about one magnetic run in fifty ended in another state."}, "notes": ["The moments are spins alone, and a site's is that within a sphere whose radius is about 0.4 of its atom's shortest bond.", "A label such as Hf3 counts that element's sites, in the structure's order.", "The values with spin–orbit coupling rest on a further run, with no atom moved and the spins started along c. All the others leave it out.", "The polarisation is averaged over about 0.1 eV."], "caution": "Some of these results are doubtful; see the notes after them.", "structure": {"cell": {"a": 15.743, "b": 3.526, "c": 14.601, "beta": 104.49}, "sites": [["Hf", "2a", 0, 0, 0], ["Hf", "2d", 0, 0.5, 0.5], ["Hf", "4i", 0.0042, 0, 0.6695], ["Hf", "4i", 0.1757, 0, 0.5398], ["Hf", "4i", 0.1977, 0, 0.3122], ["Hf", "4i", 0.2053, 0, 0.7977], ["Hf", "4i", 0.3391, 0, 0.0284], ["Hf", "4i", 0.4307, 0, 0.8296], ["P", "4i", 0.0632, 0, 0.8525], ["P", "4i", 0.1762, 0, 0.1124], ["P", "4i", 0.3704, 0, 0.3393], ["P", "4i", 0.3769, 0, 0.6027]], "relaxed_in": "r²SCAN", "starting_structure": "a calculated one from the Materials Project"}, "values": {"magnetic_order": "ferromagnetic", "kind_of_order_is_decided_in_this_method": false, "net_moment_μB_per_formula_unit": 0.46, "magnetisation_T": 0.027, "site_moments_μB": {"Hf3": 0.05, "Hf6": 0.04, "Hf8": 0.05}, "spin_polarisation_at_fermi_level_percent": 11, "with_spin_orbit": {"net_spin_moment_μB_per_formula_unit": 0.46}, "without_it_on_the_same_k_points": {"net_spin_moment_μB_per_formula_unit": 0.5}}, "ground_state": {"method": "r²SCAN", "program": "dft", "energy_above_hull_meV_per_atom": 9}, "notes_on_the_results": {"notes": ["A first run with spin–orbit coupling lost most or all of the spin moments, or their order. So the values with the coupling are from a repeat by direct minimisation, which ended with a slightly lower free energy. The two states lie too close for this k-mesh and smearing to rank, so the coupling may yet remove the moments. The first runs, with the coupling and without it, were on the DFT code, and the repeats on 0.2.0.", "The magnetic order is undecided, since a rougher run with opposed spins, which are slight within the atomic spheres, ended near or below parallel spins and wasn't followed up. The values are for the lowest of the other states. DFT often gives a metal weak moments that the real one lacks, so this one's may not be real.", "No state is clearly lower than this one, of those found from nine collinear starts. One rougher run, whose opposed spins are slight within the atomic spheres, ended 0.3 meV per magnetic atom below parallel spins, and isn't counted among the other states. The atoms that count as magnetic here are 3/7 of the Hf."]}}